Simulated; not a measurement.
{"fragment": "cyclo[C(CH3)CH2CH2CHCH]", "formula": "C6H9", "face": "ScSi(010)", "about": "Part of a network of reactions for the thermal atomic layer deposition of ScSi on itself. The slab was cut from the crystal at rev-vdW-DF2's lattice (a = 3.975, b = 9.870, c = 3.658 Å), and is 7.6 Å thick, with its lowest 50% of atoms held and Sc and Si outermost. In rev-vdW-DF2 it had the lowest surface energy of 26 endings of 9 low-index faces that aren't polar, each in its smallest cell, at chemical potentials midway between those of the film's equilibria with its two neighbouring solids. In rev-vdW-DF2's tests of this slab with Cl, CO and an adatom, a finer k-mesh than the energies' moved an energy of adsorption by up to 0.01 eV (0.6%), a wider cell (where the site was the same) by 0.007 eV (0.3%), and more held layers by 0.02 eV (1.1%), where the percentages are of those energies' mean size. Its low work function can bring the program's warning of density in the vacuum, but 7.5 Å more vacuum moved the energies of HN(CH₃)₂, CH₃ and Br by at most 0.001 eV (0.1% of their binding).", "method": "Plane-wave PAW DFT. rev-vdW-DF2 made the structures and vibrations, from starts that learned potentials proposed, and r²SCAN+rVV10, optB88-vdW and RPBE are single points on those structures. optB88-vdW is close kin to rev-vdW-DF2, so their agreement shows little, and RPBE has no dispersion, so it binds large fragments too weakly. A star marks what is adsorbed. Each fragment is alone in its cell on a clean face, where a film that grows is crowded and rough. Energies are electronic, with no zero-point energy unless they say so. The slab is Sc32Si32, with its lowest 32 atoms held, in a cell of 1.16 nm² by 25 Å, with a dipole correction. Its k-mesh is 2×2 shifted for structures and 3×3 for energies, which are extrapolated from a Gaussian smearing of 0.2 eV. Each energy had a search for lower electronic states. rev-vdW-DF2's also tested for a magnet, and the other methods have spin only where it found one. Free molecules and solids were relaxed in rev-vdW-DF2 too, in cells and meshes of their own, and each method has one cutoff for them and the slab. Atoms count as bonded within 1.22 times the sum of their covalent radii plus 0.1 Å, and hollows of different stacking aren't told apart. Wavenumbers are with the slab held still, so by the reduced mass the stretch of a bond to one of its atoms is too low, by up to about half where that atom is much the lighter.", "search": "The learned potential PET-MAD relaxed 112 starts, which were made by docking it at random sites. It then tried 96 changes to the lowest. Another learned potential relaxed 144 more starts. DFT relaxed 5 of the proposed structures.", "known_errors": ["Against 9 binding energies of H, O and small molecules on Ru, Rh and Ir, derived from measurements, the mean absolute error was 0.33 eV (29% of the mean size) in rev-vdW-DF2, 0.49 (43%) in r²SCAN+rVV10, 0.33 (29%) in optB88-vdW and 0.29 (25%) in RPBE. In rev-vdW-DF2, all of them were too strong. RPBE's error is mostly that of NH₃ and two alkanes, which it binds too weakly or not at all. In rev-vdW-DF2, 7 differences between them of over 0.2 eV (0.61 on average) were 25% off, and 100% had the right sign. So rev-vdW-DF2 missed our pass mark (0.2 eV and 25%, with differences under 50% off and 85% right in sign). Trends between faces are barely tested. No measured case had a halogen, a precursor or a large ligand, or was on Mo or a compound.", "A random 75 early fragments were searched again, about three times as hard and from another seed. In rev-vdW-DF2 that found a state over 0.1 eV lower (3% of a mean formation energy) in 6 of them, by at most 0.8 eV. The larger ones among them had had about 50 to 65 starts on PET-MAD, where later ones have 112."], "formation_energy_eV": {"reaction": "6 CH4(g) → cyclo[C(CH3)CH2CH2CHCH]* + 7.5 H2(g)", "rev-vdW-DF2": 4.54, "r²SCAN+rVV10": 5.23, "optB88-vdW": 4.43, "RPBE": 6.28, "range": "1.85 eV, 36% of their mean size (0.80 eV without RPBE)", "signs": "agree"}, "in_rev-vdW-DF2": {"bonded": "C to 1 Sc; C to 2 Sc", "bonds_to_the_slab_Å": {"C6–Sc(s)": [2.46], "C8–Sc(s)": [2.45, 2.69]}, "own_bonds_Å": {"C1–C5": 1.49, "C5–C6": 1.37, "C6–C8": 1.46, "C8–C10": 1.55, "C5–C13": 1.52, "C10–C13": 1.55}, "bader_charge_e": -0.71, "bader_charges_e": {"C1": 0.02, "C5": -0.09, "C6": -0.17, "C8": -0.36, "C10": 0.03, "C13": 0.03}, "work_function_eV": {"clean": 2.93, "with_it": 2.87}, "d_band_centre_of_the_bonded_atoms_when_clean_eV": 1.38, "largest_move_of_a_slab_atom_Å": 0.24, "wavenumbers_cm-1": "41 60 91 103 133 193 210 253 306 322 461 568 666 789 817 853 868 879 934 964 995 1011 1029 1103 1137 1194 1202 1226 1256 1302 1354 1388 1414 1417 1435 1566 2799 2807 2879 2890 2911 2927 2934 2984 3018", "poses_and_their_eV_above_it_on_the_structures_mesh": [["C to 1 Sc; C to 2 Sc", 0.0], ["C to 1 Sc (×4); C to 2 Sc", 0.04], ["C to 1 Sc (×3); H to 1 Sc (×3); C to 2 Sc (×3)", 0.25]], "structure_Å": "C1 0.00 0.00 3.42; H2 -0.41 1.00 3.20; H3 0.99 -0.09 2.93; H4 0.19 -0.06 4.51; C5 -0.93 -1.08 2.98; C6 -2.21 -0.97 2.51; H7 -2.71 0.00 2.37; C8 -2.80 -2.24 2.12; H9 -3.90 -2.29 2.33; C10 -1.94 -3.28 2.89; H11 -2.42 -3.51 3.86; H12 -1.80 -4.24 2.36; C13 -0.59 -2.56 3.14; H14 -0.17 -2.78 4.13; H15 0.18 -2.86 2.40; Sc(s) -1.53 -0.92 0.15; Sc(s) -3.76 -3.33 0.15"}, "run_times": ["a search for a fragment's poses with the learned potential PET-MAD (79 atoms): 540 s on 16 vCPUs (AMD EPYC).", "relaxations with a learned potential, and not DFT (79 atoms): 21 s on one shared H100.", "rev-vdW-DF2 relaxation of a slab, 6 runs (64 to 79 atoms): 66 to 273 s each on 16 vCPUs (AMD EPYC, Intel Xeon).", "rev-vdW-DF2 single point on a slab, with a search for lower electronic states, 4 runs (64 to 79 atoms): 26 to 711 s each on 16 vCPUs (AMD EPYC, Intel Xeon).", "r²SCAN+rVV10 single point on a slab, with a search for lower electronic states, 2 runs (64 to 79 atoms): 99 to 117 s each on 16 vCPUs (AMD EPYC).", "optB88-vdW single point on a slab, with a search for lower electronic states, 2 runs (64 to 79 atoms): 34 to 47 s each on 16 vCPUs (AMD EPYC).", "RPBE single point on a slab, with a search for lower electronic states, 2 runs (64 to 79 atoms): 48 to 77 s each on 16 vCPUs (Intel Xeon).", "rev-vdW-DF2 force constants of an adsorbate by finite differences in the DFT code, 3 runs (79 atoms): 714 to 1,057 s each on 16 vCPUs (Intel Xeon)."]}